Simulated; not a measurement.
{"material": "amorphous SiO₂/largely crystalline HfO₂ with an oxide layer of 75% Mg and 25% Li", "family": "dipole layers between amorphous silica and largely crystalline hafnia", "design": {"dopant": "Mg", "codopant": "Li", "share": 25}, "added_cations_1e14_per_cm2": {"Li": 1.81, "Mg": 5.44}, "method": "Learned potentials made this structure. NEP89 quenched the two films, and PET-MAD relaxed them, and then, with every mass set to 25 u, melted the middle of the stack at 5000 K, held it at 3200 K for 4.5 ps, cooled it to 1400 K in 9 ps and then to 100 K, and relaxed it. r²SCAN at 500 eV (PAW, Γ point, dipole correction) then relaxed it for up to 12 steps, towards 0.12 eV/Å. Atoms tagged 0 stayed where the potentials put them, and those tagged 2 moved as one body. The undoped stacks' and crystalline oxides' values were calculated beforehand in the DFT code, with the same PAW files. A threshold shift is the vacuum step of a blank, which is the same stack with a layer of HfO₂, less this stack's.", "check_against_measurements": "This method missed its check: for six elements, differences between mean shifts were 0.32 V off, where 0.25 was allowed and predicting no change gives 0.44. That supports a large change's direction, and not its size. The other quantities are unchecked. No measured shift was compared for Li.", "limits": "There is no silicon channel, gate metal or fixed charge, and the layer was put at the interface by hand. The potentials have no explicit long-range electrostatics. PET-MAD's energies favour large dipoles more than r²SCAN's do, so it probably exaggerates differences between layers. The slab's free faces can set its gap. The melt's height is fixed by an assumed volume for each oxide, which the added thickness mostly repeats.", "note": "This is one small glass. Its step scatters from glass to glass by 0.6 to 1.2 V, depending on the layer, so only the mean of many is a prediction. A state's shares are as the DFT code divides it among the atoms, and another division would give other shares.", "zero_of_the_shifts": "The blank only adds HfO₂ to HfO₂, which should shift nothing, yet its vacuum step lies 0.26 ± 0.05 V from that of the stack with no layer, for an unknown cause. So the zero of these shifts is unsure by about that much, and those from the blank were mostly more negative than the measured ones.", "threshold_shift_of_all_cells_V": {"mean": -0.521, "standard_error": 0.086, "cells": 126, "mean_from_the_stack_with_no_layer": -0.262}, "r2SCAN": {"vacuum_step_hafnia_less_silica_eV": -1.876, "slab_gap_eV": 2.963, "highest_filled_state_shares": {"O": 0.95, "Si": 0.04, "Hf": 0.0, "Li": 0.0, "Mg": 0.01}, "lowest_empty_state_shares": {"O": 0.39, "Si": 0.0, "Hf": 0.61, "Li": 0.0, "Mg": 0.0}, "threshold_shift_V": 0.022, "largest_force_left_eV_per_angstrom": 0.101, "dopants": {"Li": {"effective_coordination_number": 2.72, "oxygen_bond_angstrom": 1.903, "share_of_its_oxygens_on_Si": 0.67, "share_of_its_oxygens_on_Hf": 0.33}, "Mg": {"effective_coordination_number": 4.27, "oxygen_bond_angstrom": 2.027, "share_of_its_oxygens_on_Si": 0.7, "share_of_its_oxygens_on_Hf": 0.39}}, "Si_O_Si_bridges": 41, "oxygens_on_one_Si": 14, "O_O_bonds": 0}, "structure_from_the_learned_potentials": {"cell_angstrom": [10.5, 10.5, 28.0], "elements": "O O O O O O O O O O Si O O Si O Si O Si Si Si O O Si O Si Si O O O O O O O O O Si Si Si Si O O O O Si Si Si Si O O O O O O Si O Si Si Si O Si Si O O O Si O O O O O O O Hf O O Hf O O O Hf Hf O Hf O Hf Hf Hf Hf O Hf O O Hf O O O Hf Hf Hf O O O O O O O O O O O O Hf Hf O Hf Hf O O O Hf O O Hf O O O O O Hf O O O O O O Hf O O Hf O O O O Hf Li O O O O O Mg Mg Mg Li Mg O Mg O Mg", "tags": "000000101001100110010111001110000001011111110011010100101011101010111111111211222211112211212122112222211112221211221211111121212122122122112222111111111111111", "positions_angstrom": [[5.554, 1.892, 6.282], [6.562, 4.452, 5.774], [10.26, 9.547, 7.719], [0.335, 1.472, 8.838], [4.855, 10.169, 7.646], [3.696, 0.195, 5.306], [9.553, 4.846, 12.778], [0.95, 10.071, 5.393], [0.478, 10.142, 13.028], [6.982, 8.707, 7.747], [5.445, 3.518, 6.576], [3.27, 8.162, 13.493], [4.909, 1.129, 11.179], [2.313, 3.588, 6.21], [0.058, 5.784, 7.985], [3.552, 7.036, 9.665], [2.389, 5.526, 12.426], [0.138, 5.9, 6.37], [1.889, 1.726, 8.442], [4.405, 8.001, 12.383], [4.656, 7.613, 8.552], [1.998, 7.046, 9.163], [3.341, 1.661, 15.44], [7.973, 3.669, 9.58], [2.177, 0.62, 5.766], [10.296, 10.442, 9.048], [6.91, 4.653, 12.964], [2.468, 0.68, 12.003], [8.471, 2.484, 12.704], [8.821, 9.131, 5.689], [3.919, 3.954, 6.118], [5.776, 3.847, 8.166], [0.394, 7.495, 6.021], [2.238, 0.575, 7.374], [6.264, 9.827, 5.506], [5.864, 10.363, 11.367], [7.304, 8.705, 6.134], [3.401, 1.691, 11.12], [0.773, 5.965, 9.446], [10.428, 7.163, 13.261], [8.792, 0.24, 9.497], [6.444, 5.617, 10.294], [3.74, 8.063, 10.903], [2.714, 4.713, 11.124], [7.601, 5.665, 6.216], [6.919, 4.729, 8.97], [7.591, 1.216, 13.232], [5.349, 9.338, 12.499], [7.612, 5.646, 7.839], [5.417, 6.72, 12.498], [9.173, 5.46, 5.77], [0.079, 1.779, 11.38], [2.057, 3.175, 7.757], [10.387, 9.056, 6.177], [0.711, 9.907, 10.307], [5.102, 0.3, 6.162], [6.688, 5.933, 11.869], [5.566, 8.991, 8.512], [1.417, 4.61, 10.09], [0.789, 0.413, 11.664], [8.387, 3.942, 13.394], [7.103, 7.134, 5.679], [3.814, 5.519, 10.164], [1.957, 2.213, 5.344], [9.644, 6.39, 12.128], [1.336, 4.87, 5.86], [6.064, 9.504, 9.972], [8.05, 6.822, 11.986], [3.333, 3.247, 11.508], [10.212, 6.481, 10.587], [2.946, 1.542, 9.597], [7.304, 0.398, 11.842], [4.728, 3.016, 17.572], [8.165, 0.25, 14.392], [8.274, 6.947, 19.047], [1.301, 7.183, 21.162], [6.613, 6.921, 17.037], [2.718, 3.879, 17.707], [8.301, 5.818, 22.638], [10.051, 4.518, 22.267], [4.803, 1.934, 21.165], [4.803, 5.815, 22.634], [9.941, 5.706, 18.496], [8.265, 1.732, 18.926], [1.19, 2.658, 17.1], [8.153, 8.24, 17.395], [6.549, 9.767, 22.264], [6.554, 4.522, 22.265], [1.312, 9.728, 15.42], [6.49, 0.347, 18.558], [6.55, 8.295, 20.872], [4.351, 2.95, 15.512], [1.3, 1.933, 21.166], [1.304, 6.558, 18.834], [1.3, 8.623, 22.687], [8.299, 0.565, 22.641], [4.863, 8.103, 17.364], [9.91, 0.275, 18.472], [10.049, 9.769, 22.265], [3.052, 3.044, 20.88], [10.051, 3.045, 20.879], [8.298, 8.624, 22.684], [4.804, 3.375, 22.691], [8.226, 3.741, 15.017], [1.05, 9.565, 18.626], [4.864, 7.014, 19.082], [4.849, 4.478, 18.942], [4.798, 0.565, 22.637], [10.051, 8.294, 20.875], [3.051, 8.296, 20.875], [3.236, 1.347, 17.117], [8.3, 7.183, 21.16], [3.175, 5.68, 18.49], [9.641, 9.462, 16.743], [4.8, 7.183, 21.16], [3.052, 4.518, 22.267], [1.226, 1.613, 18.888], [1.302, 5.814, 22.635], [3.896, 6.417, 16.858], [6.538, 5.542, 18.522], [9.658, 6.913, 16.923], [1.819, 2.183, 15.239], [1.096, 8.319, 16.695], [3.02, 8.899, 17.267], [8.302, 3.376, 22.691], [8.174, 9.65, 18.842], [10.048, 5.766, 20.679], [6.53, 1.627, 16.938], [8.301, 1.932, 21.166], [4.92, 1.716, 19.078], [1.3, 3.372, 22.694], [3.044, 0.517, 20.68], [8.252, 4.426, 18.605], [3.051, 5.768, 20.68], [10.047, 0.516, 20.681], [2.891, 10.468, 18.612], [4.801, 8.623, 22.688], [6.548, 0.517, 20.68], [8.27, 3.003, 17.154], [4.815, 9.679, 18.79], [1.298, 0.564, 22.639], [6.553, 5.767, 20.677], [6.554, 3.045, 20.877], [3.05, 9.77, 22.265], [7.976, 9.164, 9.575], [6.443, 9.456, 16.766], [10.334, 4.125, 17.27], [6.268, 1.825, 13.924], [6.382, 4.115, 16.916], [9.868, 1.613, 16.877], [6.074, 3.578, 14.78], [6.154, 0.379, 15.293], [9.035, 2.18, 10.248], [10.212, 6.236, 15.067], [10.047, 10.286, 14.752], [1.402, 6.798, 15.568], [1.843, 6.822, 13.679], [3.988, 0.385, 14.76], [2.421, 9.939, 13.806]]}, "structure_after_r2SCAN": {"cell_angstrom": [10.5, 10.5, 28.0], "elements": "O O O O O O O O O O Si O O Si O Si O Si Si Si O O Si O Si Si O O O O O O O O O Si Si Si Si O O O O Si Si Si Si O O O O O O Si O Si Si Si O Si Si O O O Si O O O O O O O Hf O O Hf O O O Hf Hf O Hf O Hf Hf Hf Hf O Hf O O Hf O O O Hf Hf Hf O O O O O O O O O O O O Hf Hf O Hf Hf O O O Hf O O Hf O O O O O Hf O O O O O O Hf O O Hf O O O O Hf Li O O O O O Mg Mg Mg Li Mg O Mg O Mg", "tags": "000000101001100110010111001110000001011111110011010100101011101010111111111211222211112211212122112222211112221211221211111121212122122122112222111111111111111", "positions_angstrom": [[5.554, 1.892, 6.282], [6.562, 4.452, 5.774], [10.26, 9.547, 7.719], [0.335, 1.472, 8.838], [4.855, 10.169, 7.646], [3.696, 0.195, 5.306], [9.482, 4.974, 12.566], [0.95, 10.071, 5.393], [0.383, 10.209, 13.007], [6.982, 8.707, 7.747], [5.445, 3.518, 6.576], [3.241, 8.25, 13.496], [4.878, 1.17, 11.118], [2.313, 3.588, 6.21], [0.058, 5.784, 7.985], [3.542, 7.074, 9.656], [2.452, 5.547, 12.48], [0.138, 5.9, 6.37], [1.889, 1.726, 8.442], [4.356, 8.113, 12.355], [4.656, 7.613, 8.552], [2.008, 7.083, 9.114], [3.097, 1.882, 15.095], [7.944, 3.702, 9.646], [2.177, 0.62, 5.766], [10.296, 10.442, 9.048], [6.839, 4.796, 12.774], [2.425, 0.706, 11.984], [8.396, 2.63, 12.455], [8.821, 9.131, 5.689], [3.919, 3.954, 6.118], [5.776, 3.847, 8.166], [0.394, 7.495, 6.021], [2.238, 0.575, 7.374], [6.264, 9.827, 5.506], [5.833, 10.415, 11.313], [7.304, 8.705, 6.134], [3.365, 1.718, 11.111], [0.777, 6.027, 9.417], [10.428, 7.25, 13.125], [8.791, 0.24, 9.492], [6.411, 5.735, 10.19], [3.677, 8.136, 10.883], [2.704, 4.758, 11.148], [7.601, 5.665, 6.216], [6.919, 4.729, 8.97], [7.508, 1.398, 13.048], [5.301, 9.45, 12.494], [7.612, 5.646, 7.839], [5.397, 6.86, 12.429], [9.173, 5.46, 5.77], [0.063, 1.824, 11.356], [2.057, 3.175, 7.757], [10.387, 9.056, 6.177], [0.7, 9.914, 10.313], [5.102, 0.3, 6.162], [6.648, 6.103, 11.737], [5.566, 8.991, 8.512], [1.388, 4.701, 10.142], [0.747, 0.449, 11.637], [8.309, 4.078, 13.156], [7.103, 7.134, 5.679], [3.797, 5.567, 10.191], [1.957, 2.213, 5.344], [9.604, 6.531, 11.986], [1.336, 4.87, 5.86], [6.052, 9.491, 9.975], [8.012, 6.992, 11.864], [3.295, 3.271, 11.506], [10.182, 6.632, 10.466], [2.939, 1.548, 9.592], [7.279, 0.467, 11.732], [4.445, 3.314, 17.187], [8.068, 0.531, 14.27], [7.995, 7.235, 18.654], [1.019, 7.476, 20.753], [6.392, 7.198, 16.624], [2.442, 4.193, 17.279], [8.019, 6.11, 22.229], [9.769, 4.811, 21.858], [4.521, 2.226, 20.756], [4.521, 6.107, 22.225], [9.648, 5.958, 18.119], [8.032, 2.013, 18.548], [0.953, 2.907, 16.714], [7.891, 8.528, 17.024], [6.267, 10.059, 21.855], [6.272, 4.814, 21.856], [1.228, 10.048, 15.41], [6.222, 0.629, 18.167], [6.268, 8.587, 20.463], [4.101, 3.172, 15.123], [1.018, 2.225, 20.757], [1.002, 6.882, 18.451], [1.018, 8.916, 22.278], [8.017, 0.858, 22.232], [4.629, 8.362, 16.919], [9.651, 0.552, 18.118], [9.767, 10.061, 21.856], [2.77, 3.336, 20.472], [9.769, 3.337, 20.47], [8.016, 8.916, 22.275], [4.522, 3.667, 22.282], [8.13, 3.884, 14.766], [0.765, 9.838, 18.39], [4.606, 7.314, 18.66], [4.54, 4.788, 18.534], [4.516, 0.857, 22.228], [9.769, 8.586, 20.466], [2.769, 8.588, 20.466], [2.965, 1.626, 16.777], [8.018, 7.475, 20.751], [2.895, 6.016, 18.006], [9.436, 9.713, 16.462], [4.518, 7.475, 20.751], [2.77, 4.811, 21.858], [0.957, 1.898, 18.505], [1.02, 6.106, 22.226], [3.814, 6.598, 16.403], [6.237, 5.824, 18.095], [9.38, 7.167, 16.55], [1.574, 2.381, 14.85], [0.799, 8.531, 16.541], [2.719, 8.918, 17.193], [8.02, 3.668, 22.282], [7.901, 9.936, 18.476], [9.766, 6.058, 20.27], [6.286, 1.907, 16.571], [8.019, 2.224, 20.758], [4.666, 2.02, 18.686], [1.018, 3.664, 22.286], [2.761, 0.809, 20.271], [7.957, 4.718, 18.213], [2.769, 6.06, 20.272], [9.765, 0.808, 20.273], [2.619, 10.697, 18.253], [4.518, 8.915, 22.279], [6.266, 0.809, 20.272], [8.023, 3.256, 16.796], [4.566, 9.98, 18.35], [1.016, 0.856, 22.23], [6.271, 6.059, 20.268], [6.272, 3.338, 20.469], [2.767, 10.062, 21.856], [7.972, 9.157, 9.561], [6.211, 9.729, 16.398], [10.087, 4.358, 16.963], [6.142, 2.04, 13.616], [6.117, 4.384, 16.516], [9.65, 1.837, 16.465], [5.833, 3.816, 14.406], [5.911, 0.63, 14.972], [9.006, 2.194, 10.241], [10.071, 6.499, 14.858], [9.983, 10.742, 14.691], [1.261, 6.981, 15.492], [1.826, 6.864, 13.65], [3.826, 0.577, 14.544], [2.286, 9.994, 13.749]]}, "run_times": ["melt and quench of 2 cells with the learned potential PET-MAD, 64 runs (159 atoms): 2,486 to 4,878 s each on 4 vCPUs (AMD EPYC, Intel Xeon).", "r²SCAN relaxation, 127 runs (159 atoms): 87 to 1,360 s each on 16 vCPUs (AMD EPYC, Intel Xeon).", "HSE06 single point, 4 runs (159 atoms): 569 to 758 s each on 16 vCPUs (Intel Xeon)."]}